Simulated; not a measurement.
{"formula": "SrCaZnSb2", "space_group": "Cmc2_1", "property": "Seebeck coefficient against doping and temperature", "of": {"carriers": "holes"}, "method": {"name": "Boltzmann equation at a constant relaxation time, on r²SCAN's bands with spin–orbit coupling and without rVV10", "program": "The DFT code and BoltzTraP2 26.3.1", "known_error": "In our tests on 18 doped crystals with gaps under 1 eV in r²SCAN, it missed 76 measured coefficients by 24 μV/K in the median, and nine in ten by under 100. Our checks add no k-points between the lines that a note describes, so a value can occasionally be off by several times what they show, above all where many bands cross near an edge, as in a supercell."}, "notes": ["Each mass is that of one parabolic band with as many holes and the same conductivity or Seebeck coefficient. Those are of the holes alone, and count the undoped crystal's own among them.", "The values without an axis are for grains of all orientations side by side.", "While one sign of carrier conducts, the coefficient depends on how the relaxation time changes with energy, and not on its length. The second set of values has scattering in proportion to the density of states, which in doped crystals missed measurements by more, nearly always falling short, and sometimes had the wrong sign.", "Doping only moves the Fermi level in the static crystal's bands, which is crude at 10²¹ per cm³. Phonon drag and polarons are left out, and whether the crystal can be so doped or so heated isn't calculated.", "The remaining notes are on the crystal's structure and ground state.", "With spin–orbit coupling a gap in r²SCAN+rVV10 is usually too narrow, so it needn't be nearer the real one than the gap without."], "caution": "Some of these results are doubtful; see the notes after them.", "values": {"net_doping_per_cm3": [1e+18, 1e+19, 1e+20, 1e+21], "seebeck_coefficient_microvolt_per_K": {"300 K": [354, 172, 66, null], "600 K": [92, 255, 121, null], "900 K": [-15, 147, 165, null]}, "seebeck_coefficient_with_scattering_by_density_of_states_microvolt_per_K": {"300 K": [302, 121, 24, null], "600 K": [88, 185, 54, null], "900 K": [-23, 92, 85, null]}, "seebeck_coefficient_by_axis_microvolt_per_K": {"a": {"300 K": [375, 193, 77, null], "600 K": [-130, 253, 137, null], "900 K": [-170, 11, 179, null]}, "b": {"300 K": [360, 182, 74, null], "600 K": [233, 278, 127, null], "900 K": [144, 241, 166, null]}, "c": {"300 K": [344, 160, 53, null], "600 K": [268, 246, 106, null], "900 K": [163, 234, 153, null]}}, "conductivity_over_relaxation_time_1e18_per_ohm_m_s": {"300 K": [0.091, 0.86, 6.8, null], "600 K": [0.23, 0.78, 6.4, null], "900 K": [0.95, 1.1, 6.0, null]}, "conductivity_over_relaxation_time_by_axis_1e18_per_ohm_m_s": {"a": {"300 K": [0.056, 0.58, 6.2, null], "600 K": [0.3, 0.63, 6.0, null], "900 K": [1.5, 1.3, 5.8, null]}, "b": {"300 K": [0.055, 0.53, 5.2, null], "600 K": [0.13, 0.53, 4.9, null], "900 K": [0.48, 0.7, 4.5, null]}, "c": {"300 K": [0.16, 1.5, 8.9, null], "600 K": [0.27, 1.2, 8.4, null], "900 K": [0.87, 1.3, 7.6, null]}}, "undoped_seebeck_coefficient_microvolt_per_K": {"300 K": -21, "600 K": -36, "900 K": -37}, "undoped_seebeck_coefficient_with_scattering_by_density_of_states_microvolt_per_K": {"300 K": 59, "600 K": -12, "900 K": -39}, "undoped_seebeck_coefficient_by_axis_microvolt_per_K": {"a": {"300 K": -392, "600 K": -239, "900 K": -187}, "b": {"300 K": 180, "600 K": 133, "900 K": 124}, "c": {"300 K": 369, "600 K": 202, "900 K": 147}}, "undoped_conductivity_over_relaxation_time_1e18_per_ohm_m_s": {"300 K": 0.0059, "600 K": 0.22, "900 K": 0.95}, "undoped_conductivity_over_relaxation_time_by_axis_1e18_per_ohm_m_s": {"a": {"300 K": 0.0084, "600 K": 0.34, "900 K": 1.5}, "b": {"300 K": 0.0028, "600 K": 0.11, "900 K": 0.47}, "c": {"300 K": 0.0066, "600 K": 0.22, "900 K": 0.84}}, "undoped_carriers_of_each_sign_per_cm3": {"300 K": 3.2e+16, "600 K": 1.3e+18, "900 K": 6.3e+18}, "fermi_level_below_the_valence_band_top_eV": {"300 K": [-0.04, 0.03, 0.18, null], "600 K": [-0.11, -0.02, 0.16, null], "900 K": [-0.13, -0.07, 0.12, null]}, "conductivity_mass_in_electron_masses": {"300 K": [0.31, 0.33, 0.42, null], "600 K": [0.36, 0.37, 0.44, null], "900 K": [0.42, 0.43, 0.47, null]}, "seebeck_mass_in_electron_masses": {"300 K": [0.34, 0.35, 0.48, null], "600 K": [0.4, 0.41, 0.49, null], "900 K": [0.46, 0.46, 0.52, null]}, "highest_power_factor_over_relaxation_time_1e10_W_per_m_K2_s": {"300 K": 2.9, "600 K": 9.6, "900 K": 17}, "doping_at_that_power_factor_per_cm3": {"300 K": 1e+20, "600 K": 1e+20, "900 K": 2e+20}, "seebeck_coefficient_at_that_power_factor_microvolt_per_K": {"300 K": 66, "600 K": 108, "900 K": 124}, "with_a_coefficient_of_at_least_100_microvolt_per_K": {"highest_power_factor_over_relaxation_time_1e10_W_per_m_K2_s": {"300 K": 2.7}, "doping_at_that_power_factor_per_cm3": {"300 K": 3e+19}, "seebeck_coefficient_at_that_power_factor_microvolt_per_K": {"300 K": 101}}, "gap_of_these_bands_eV": 0.27}, "structure": {"cell": {"a": 4.585, "b": 17.621, "c": 7.234}, "sites": [["Sr", "4a", 0, 0.202, 0], ["Ca", "4a", 0, 0.0168, 0.282], ["Zn", "4a", 0, 0.41, 0.1233], ["Sb", "4a", 0, 0.1629, 0.5261], ["Sb", "4a", 0, 0.4365, 0.5027]], "relaxed_in": "r²SCAN+rVV10", "starting_structure": "a calculated one from the Open Quantum Materials Database"}, "ground_state": {"method": "r²SCAN+rVV10", "program": "dft", "energy_above_hull_meV_per_atom": 0, "magnetic_order": "none"}, "notes_on_the_results": {"notes": ["The undoped crystal's own electrons and holes change the coefficient by 10 μV/K or more up to 10¹⁹ per cm³ at 600 K and up to 10¹⁹ at 900 K, and the second set's often at heavier doping and lower temperature too. Those values, of which some even have their sign reversed, hang on the gap, and on giving electrons and holes the same relaxation time. r²SCAN usually makes a gap too narrow. HSE06 gives these bands a gap of 0.42 eV.", "The bands have a gap of 0.27 eV, against a gap of 0.42 eV without spin–orbit coupling.", "Within 0.3 eV of their top, the valence bands have maxima at Γ (one valley) and at Γ (one valley, 0.13 eV lower).", "The sums count the calculated bands' states within 1.2 eV of the band edges, with BoltzTraP2's limit on the Fermi function's argument (fd._FD_XMAX) set to 60. For the second set, our script finds the mean squared velocity at each energy in bins of 0.005 meV, on up to eight randomly shifted k-meshes.", "BoltzTraP2 interpolated the bands from 435 k-points that symmetry leaves distinct, and misses further points near the edges by about 1 meV. The crystal's lattice planes lie up to 8.8 Å apart, so each k-point near a band edge was put on a line of 16 across the zone, at right angles to those planes. As a check, the sums were repeated with lines of half as many, and with a Fourier series that is smoother from one line to the next, and on a coarser mesh of the interpolated bands, each time with other random shifts. That changes the given tables of Seebeck coefficients and conductivities by 3% or less, with a coefficient's size taken as at least 86 μV/K and at most 500.", "The undoped values hang on the gap, and the coefficient above all on the assumption that electrons and holes have the same relaxation time. At 300 K the two sets disagree even in its sign, so the bands alone don't settle it. At 300 K they hold only for a perfect crystal, since a real one's defects can outnumber so few carriers.", "A null Seebeck coefficient at one doping is where the Fermi level would lie over 0.5 eV beyond the gap, which wasn't calculated.", "The highest power factor is sought among the dopings of 10¹⁷ to 10²¹ per cm³ that give the coefficient the carriers' own sign, and leave the Fermi level within 0.5 eV of the gap. At 300 K its coefficient is under 100 μV/K in size, so the carriers' own conduction of heat would leave a poor thermoelectric.", "The remaining notes are on the crystal's structure and ground state.", "In r²SCAN+rVV10, a gap as narrow as this crystal's is often half the real one, or less."]}, "run_times": {"this_property": ["r²SCAN single point, 2 runs (10 atoms): 10 s (36 k-points) and 39 s (160 k-points) on 4 vCPUs (AMD EPYC).", "r²SCAN single point with band energies (10 atoms, 120 k-points, bands at 102 k-points): 18 s on 16 vCPUs (AMD EPYC).", "r²SCAN single point with band energies, 3 runs (10 atoms, 120 k-points): from 39 s (bands at 14 k-points) to 41 s (bands at 18 k-points) on 4 vCPUs (AMD EPYC), summing to 2.0 min.", "r²SCAN+SOC single point with band energies, 4 runs (10 atoms, 80 k-points): from 33 s (bands at 37 k-points) to 67 s (bands at 86 k-points) on 16 vCPUs (AMD EPYC), summing to 3.0 min.", "r²SCAN+SOC single point with band energies (10 atoms, 80 k-points, bands at 242 k-points): 9.1 min on 16 vCPUs (Intel Xeon).", "BoltzTraP2, band interpolation and Boltzmann transport, 4 runs (10 atoms, 16 bands): from 21 s to 49 s (both of those: 435 irreducible k-points) on 4 vCPUs (AMD EPYC), summing to 2.5 min.", "BoltzTraP2, band interpolation and search for valleys (10 atoms, 16 bands, 199 irreducible k-points): 7 s on 4 vCPUs (AMD EPYC).", "Together these used 3.7 vCPU-hours."]}}